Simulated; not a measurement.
{"formula": "YScPdZn", "space_group": "P4mm", "property": "electric field gradients and quadrupole couplings", "method": {"name": "r²SCAN", "program": "our DFT code", "known_error": "In our tests on 74 crystals, 83 quadrupole couplings of various elements lay typically 10% from the measured ones, and within 25% four times in five, though small ones can be far off."}, "notes": ["The gradients are for atoms at rest. Vzz is the tensor's principal value of largest size. A coupling is the size of eQVzz/h, for the isotope's tabulated quadrupole moment Q (Stone, IAEA, INDC(NDS)-0833, 2021).", "The gradient at Pd is what is left of large parts that cancel. In our repeats of gradients over 0.3 × 10²¹ V/m² that passed our other checks, our DFT code's and VASP's sizes differed by over a quarter at 3 of 36 sites of Pd and 12 of 55 of Pt."], "caution": "Some of these results are doubtful; see the notes after them.", "structure": {"cell": {"a": 3.424, "c": 6.834}, "sites": [["Y", "1a", 0, 0, 0], ["Sc", "1a", 0, 0, 0.4904], ["Pd", "1b", 0.5, 0.5, 0.2756], ["Zn", "1b", 0.5, 0.5, 0.7166]], "relaxed_in": "r²SCAN", "starting_structure": "a calculated one from the Alexandria database"}, "values": {"sites": {"Y": {"Vzz_1e21_V_per_m2": -2.95, "asymmetry": 0.0}, "Sc": {"Vzz_1e21_V_per_m2": 1.12, "asymmetry": 0.0, "Vzz_axis": "along c", "isotope": "45Sc", "quadrupole_coupling_size_MHz": 5.95, "highest_NQR_line_MHz": 1.28}, "Pd": {"Vzz_1e21_V_per_m2": -4.63, "asymmetry": 0.0, "isotope": "105Pd", "quadrupole_coupling_size_MHz": 73.9, "highest_NQR_line_MHz": 22.2}, "Zn": {"Vzz_1e21_V_per_m2": -0.16, "asymmetry": 0.0, "isotope": "67Zn", "quadrupole_coupling_size_MHz": 0.47, "highest_NQR_line_MHz": 0.141}}}, "ground_state": {"method": "r²SCAN", "program": "our DFT code", "energy_above_hull_meV_per_atom": 20, "magnetic_order": "none"}, "notes_on_the_results": {"notes": ["At Y, Pd and Zn, a coarser mesh of k-points may change the gradient by up to a quarter, or by 0.04 × 10²¹ V/m² where it is small."]}, "run_times": {"this_property": ["Our DFT code, r²SCAN single point with electric field gradients (4 atoms, 12,672 k-points): 24 s on 16 vCPUs (AMD EPYC).", "Our DFT code, r²SCAN single point with electric field gradients (4 atoms, 5,054 k-points): 29 s on 4 vCPUs (AMD EPYC).", "Together these used 8.3 vCPU-minutes."]}}